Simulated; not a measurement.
{"formula": "HfZrZn6", "space_group": "P-6m2", "property": "electric field gradients and quadrupole couplings", "method": {"name": "r²SCAN", "program": "dft", "known_error": "In our tests on 74 crystals, 83 quadrupole couplings of various elements lay typically 10% from the measured ones, and within 25% four times in five, though small ones can be far off."}, "notes": ["The gradients are for atoms at rest. Vzz is the tensor's principal value of largest size. A coupling is the size of eQVzz/h, for the isotope's tabulated quadrupole moment Q (Stone, IAEA, INDC(NDS)-0833, 2021). A site's number counts its element's sites in the structure's order.", "Spin–orbit coupling is left out, which can move the gradients at and beside Hf. In our tests it moved some heavy elements' by next to nothing, and Bi's in Bi₂Se₃ by over half."], "caution": "Some of these results are doubtful; see the notes after them.", "values": {"sites": {"Hf": {"Vzz_1e21_V_per_m2": 10.5, "asymmetry": 0.0, "isotope": "177Hf", "quadrupole_coupling_size_MHz": 856, "highest_NQR_line_MHz": 183}, "Zr": {"Vzz_1e21_V_per_m2": 4.87, "asymmetry": 0.0, "isotope": "91Zr", "quadrupole_coupling_size_MHz": 20.7, "highest_NQR_line_MHz": 6.22}, "Zn1": {"Vzz_1e21_V_per_m2": 4.52, "asymmetry": 0.66, "Vzz_axis": "at right angles to c", "isotope": "67Zn", "quadrupole_coupling_size_MHz": 13.3, "highest_NQR_line_MHz": 3.73}, "Zn2": {"Vzz_1e21_V_per_m2": 4.53, "asymmetry": 0.62, "Vzz_axis": "at right angles to c", "isotope": "67Zn", "quadrupole_coupling_size_MHz": 13.4, "highest_NQR_line_MHz": 3.77}}}, "structure": {"cell": {"a": 5.818, "c": 4.319}, "sites": [["Hf", "1a", 0, 0, 0], ["Zr", "1d", "1/3", "2/3", 0.5], ["Zn", "3j", 0.5104, 0.4896, 0], ["Zn", "3k", 0.8247, 0.1753, 0.5]], "relaxed_in": "r²SCAN", "starting_structure": "a calculated one, made by putting other elements into a structure from the Materials Project or the Crystallography Open Database and relaxing it with the learned potential PET-OMat"}, "ground_state": {"method": "r²SCAN", "program": "dft", "energy_above_hull_meV_per_atom": 8, "magnetic_order": "none"}, "notes_on_the_results": {"notes": ["At Hf and Zr, a coarser mesh of k-points may change the gradient by up to a quarter, or by 0.04 × 10²¹ V/m² where it is small."]}, "run_times": {"this_property": ["r²SCAN single point with electric field gradients (8 atoms, 3,724 k-points): 23 s on 16 vCPUs (AMD EPYC).", "r²SCAN single point with electric field gradients (8 atoms, 1,815 k-points): 46 s on 4 vCPUs (AMD EPYC).", "Together these used 9.2 vCPU-minutes."]}}